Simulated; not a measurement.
{"series": "The ions of AuX, in the gas", "what_changes": "the ligand X", "about": "These values are gathered from the members' own records, and the series may have further members that aren't given here. A pair of members is compared in the methods that have both. The methods disagree on it if two put it in opposite orders, each by more than any stated margin, and it's otherwise too close to tell if one is within that margin. Signs are counted likewise. A percentage is null where the mean size is within the margin. Agreement between methods doesn't show that they're right.", "quantities": [{"quantity": "the vertical ionisation energy, in eV", "methods_and_checks": ["Single points in PySCF, in a triple-zeta basis with diffuse functions (quadruple zeta for CCSD(T)), on ωB97X-D3(BJ) structures, with a shared spin–orbit shift and, unless the value is vertical, zero-point energy. A member may never have been made. The check that follows covers only the members that are marked as within it. On 24 measured vertical ionisation energies of transition metals' compounds (d⁰ and d¹⁰ halides and oxides, metallocenes and two carbonyls), ωB97M-V is off by a mean of 0.22 eV (2.3%), which passes the limit of 5% that was set beforehand, as do its trends."], "members": [{"member": "AuH (X = H)", "ωB97M-V": 9.93, "PBE0-D3(BJ)": 10.07, "r²SCAN-D4": 10.23, "B2GP-PLYP-D3(BJ)": 10.15, "CCSD(T)": 10.17}, {"member": "AuMe (X = Me)", "ωB97M-V": 9.27, "PBE0-D3(BJ)": 9.4, "r²SCAN-D4": 9.54, "B2GP-PLYP-D3(BJ)": 9.54, "CCSD(T)": 9.56}, {"member": "AuF (X = F)", "note": "The spin–orbit shift, which is only rough for a transition metal's ions, is 0.21 eV for this value.", "ωB97M-V": 10.84, "PBE0-D3(BJ)": 10.89, "r²SCAN-D4": 10.97, "B2GP-PLYP-D3(BJ)": 11.13, "CCSD(T)": 11.07}, {"member": "AuCl (X = Cl)", "note": "The spin–orbit shift, which is only rough for a transition metal's ions, is 0.15 eV for this value.", "ωB97M-V": 10.28, "PBE0-D3(BJ)": 10.27, "r²SCAN-D4": 10.27, "B2GP-PLYP-D3(BJ)": 10.39, "CCSD(T)": 10.39}, {"member": "AuBr (X = Br)", "note": "The spin–orbit shift, which is only rough for a transition metal's ions, is 0.23 eV for this value.", "ωB97M-V": 9.67, "PBE0-D3(BJ)": 9.73, "r²SCAN-D4": 9.77, "B2GP-PLYP-D3(BJ)": 9.8, "CCSD(T)": 9.82}, {"member": "AuI (X = I)", "note": "The spin–orbit shift, which is only rough for a transition metal's ions, is 0.35 eV for this value.", "ωB97M-V": 8.92, "PBE0-D3(BJ)": 9.01, "r²SCAN-D4": 9.04, "B2GP-PLYP-D3(BJ)": 9.03, "CCSD(T)": 9.04}, {"member": "Au(OH) (X = OH, hydroxo)", "ωB97M-V": 9.8, "PBE0-D3(BJ)": 9.82, "r²SCAN-D4": 9.87, "B2GP-PLYP-D3(BJ)": 10.09, "CCSD(T)": 10.02}], "agreement": {"margin": 0.05, "all methods": {"on_each_member's_sign": {"agree": 7, "disagree": 0}, "on_each_pair's_order": {"agree": 20, "disagree": 0, "too_close_to_tell": 1}}, "PBE0-D3(BJ) against ωB97M-V": {"on_each_member's_sign": {"agree": 7, "disagree": 0}, "on_each_pair's_order": {"agree": 21, "disagree": 0}, "mean_difference": 0.0686, "mean_absolute_difference_as_percent_of_the_mean_size": 0.7, "mean_absolute_difference_in_changes_between_members_as_percent_of_their_mean_size": 8.8}, "r²SCAN-D4 against ωB97M-V": {"on_each_member's_sign": {"agree": 7, "disagree": 0}, "on_each_pair's_order": {"agree": 20, "disagree": 0, "too_close_to_tell": 1}, "mean_difference": 0.14, "mean_absolute_difference_as_percent_of_the_mean_size": 1.5, "mean_absolute_difference_in_changes_between_members_as_percent_of_their_mean_size": 16.9}, "B2GP-PLYP-D3(BJ) against ωB97M-V": {"on_each_member's_sign": {"agree": 7, "disagree": 0}, "on_each_pair's_order": {"agree": 21, "disagree": 0}, "mean_difference": 0.203, "mean_absolute_difference_as_percent_of_the_mean_size": 2.1, "mean_absolute_difference_in_changes_between_members_as_percent_of_their_mean_size": 12.9}, "CCSD(T) against ωB97M-V": {"on_each_member's_sign": {"agree": 7, "disagree": 0}, "on_each_pair's_order": {"agree": 21, "disagree": 0}, "mean_difference": 0.194, "mean_absolute_difference_as_percent_of_the_mean_size": 2.0, "mean_absolute_difference_in_changes_between_members_as_percent_of_their_mean_size": 10.7}}}, {"quantity": "the adiabatic ionisation energy, in eV", "methods_and_checks": ["Single points in PySCF, in a triple-zeta basis with diffuse functions (quadruple zeta for CCSD(T)), on ωB97X-D3(BJ) structures, with a shared spin–orbit shift and, unless the value is vertical, zero-point energy. A member may never have been made. Each ion has the lowest form that any start reached. Other isomers weren't searched for, and may lie lower. The check that follows covers only the members that are marked as within it. On 23 measured adiabatic ionisation energies of transition metals' compounds (small oxides, carbonyls, Cp compounds and three monofluorides), ωB97M-V is off by a mean of 0.22 eV (2.9%), which passes the limit of 5% that was set beforehand, as do its trends."], "members": [{"member": "AuH (X = H)", "ωB97M-V": 9.93, "PBE0-D3(BJ)": 10.07, "r²SCAN-D4": 10.23, "B2GP-PLYP-D3(BJ)": 10.15, "CCSD(T)": 10.17}, {"member": "AuMe (X = Me)", "ωB97M-V": 9.2, "PBE0-D3(BJ)": 9.33, "r²SCAN-D4": 9.47, "B2GP-PLYP-D3(BJ)": 9.47, "CCSD(T)": 9.48}, {"member": "AuF (X = F)", "note": "The spin–orbit shift, which is only rough for a transition metal's ions, is 0.23 eV for this value.", "ωB97M-V": 10.77, "PBE0-D3(BJ)": 10.81, "r²SCAN-D4": 10.89, "B2GP-PLYP-D3(BJ)": 11.01, "CCSD(T)": 10.99}, {"member": "AuCl (X = Cl)", "note": "The spin–orbit shift, which is only rough for a transition metal's ions, is 0.14 eV for this value.", "ωB97M-V": 10.28, "PBE0-D3(BJ)": 10.27, "r²SCAN-D4": 10.28, "B2GP-PLYP-D3(BJ)": 10.39, "CCSD(T)": 10.39}, {"member": "AuBr (X = Br)", "note": "The spin–orbit shift, which is only rough for a transition metal's ions, is 0.22 eV for this value.", "ωB97M-V": 9.66, "PBE0-D3(BJ)": 9.74, "r²SCAN-D4": 9.78, "B2GP-PLYP-D3(BJ)": 9.81, "CCSD(T)": 9.82}, {"member": "AuI (X = I)", "note": "The spin–orbit shift, which is only rough for a transition metal's ions, is 0.35 eV for this value.", "ωB97M-V": 8.92, "PBE0-D3(BJ)": 9.01, "r²SCAN-D4": 9.04, "B2GP-PLYP-D3(BJ)": 9.03, "CCSD(T)": 9.04}, {"member": "Au(OH) (X = OH, hydroxo)", "ωB97M-V": 9.74, "PBE0-D3(BJ)": 9.81, "r²SCAN-D4": 9.92, "B2GP-PLYP-D3(BJ)": 10.04, "CCSD(T)": 10.0}], "agreement": {"margin": 0.05, "all methods": {"on_each_member's_sign": {"agree": 7, "disagree": 0}, "on_each_pair's_order": {"agree": 20, "disagree": 0, "too_close_to_tell": 1}}, "PBE0-D3(BJ) against ωB97M-V": {"on_each_member's_sign": {"agree": 7, "disagree": 0}, "on_each_pair's_order": {"agree": 21, "disagree": 0}, "mean_difference": 0.0771, "mean_absolute_difference_as_percent_of_the_mean_size": 0.8, "mean_absolute_difference_in_changes_between_members_as_percent_of_their_mean_size": 8.1}, "r²SCAN-D4 against ωB97M-V": {"on_each_member's_sign": {"agree": 7, "disagree": 0}, "on_each_pair's_order": {"agree": 20, "disagree": 0, "too_close_to_tell": 1}, "mean_difference": 0.159, "mean_absolute_difference_as_percent_of_the_mean_size": 1.6, "mean_absolute_difference_in_changes_between_members_as_percent_of_their_mean_size": 15.8}, "B2GP-PLYP-D3(BJ) against ωB97M-V": {"on_each_member's_sign": {"agree": 7, "disagree": 0}, "on_each_pair's_order": {"agree": 21, "disagree": 0}, "mean_difference": 0.2, "mean_absolute_difference_as_percent_of_the_mean_size": 2.0, "mean_absolute_difference_in_changes_between_members_as_percent_of_their_mean_size": 12.3}, "CCSD(T) against ωB97M-V": {"on_each_member's_sign": {"agree": 7, "disagree": 0}, "on_each_pair's_order": {"agree": 21, "disagree": 0}, "mean_difference": 0.199, "mean_absolute_difference_as_percent_of_the_mean_size": 2.0, "mean_absolute_difference_in_changes_between_members_as_percent_of_their_mean_size": 10.9}}}, {"quantity": "the adiabatic electron affinity, in eV", "methods_and_checks": ["Single points in PySCF, in a triple-zeta basis with diffuse functions (quadruple zeta for CCSD(T)), on ωB97X-D3(BJ) structures, with a shared spin–orbit shift and, unless the value is vertical, zero-point energy. A member may never have been made. Each ion has the lowest form that any start reached. Other isomers weren't searched for, and may lie lower. The check that follows covers only the members that are marked as within it. On 36 measured adiabatic electron affinities of transition metals' compounds (mostly oxides and carbonyls, with only two halides), ωB97M-V is off by a mean of 0.20 eV (9.8%), which passes the limit of 12% that was set beforehand, as do its trends."], "members": [{"member": "AuH (X = H)", "ωB97M-V": 0.67, "PBE0-D3(BJ)": 0.76, "r²SCAN-D4": 0.84, "B2GP-PLYP-D3(BJ)": 0.68, "CCSD(T)": 0.7}, {"member": "AuMe (X = Me)", "ωB97M-V": 0.57, "PBE0-D3(BJ)": 0.62, "r²SCAN-D4": 0.67, "B2GP-PLYP-D3(BJ)": 0.54, "CCSD(T)": 0.6}, {"member": "AuF (X = F)", "ωB97M-V": 2.04, "PBE0-D3(BJ)": 2.18, "r²SCAN-D4": 2.35, "B2GP-PLYP-D3(BJ)": 2.2, "CCSD(T)": 2.2}, {"member": "AuCl (X = Cl)", "note": "It's within the check.", "ωB97M-V": 2.02, "PBE0-D3(BJ)": 2.11, "r²SCAN-D4": 2.27, "B2GP-PLYP-D3(BJ)": 2.13, "CCSD(T)": 2.15}, {"member": "AuBr (X = Br)", "note": "It's within the check.", "ωB97M-V": 2.02, "PBE0-D3(BJ)": 2.11, "r²SCAN-D4": 2.27, "B2GP-PLYP-D3(BJ)": 2.12, "CCSD(T)": 2.15}, {"member": "AuI (X = I)", "ωB97M-V": 2.0, "PBE0-D3(BJ)": 2.08, "r²SCAN-D4": 2.22, "B2GP-PLYP-D3(BJ)": 2.06, "CCSD(T)": 2.08}, {"member": "Au(OH) (X = OH, hydroxo)", "ωB97M-V": 1.54, "PBE0-D3(BJ)": 1.63, "r²SCAN-D4": 1.76, "B2GP-PLYP-D3(BJ)": 1.63, "CCSD(T)": 1.66}], "agreement": {"margin": 0.05, "all methods": {"on_each_member's_sign": {"agree": 7, "disagree": 0}, "on_each_pair's_order": {"agree": 15, "disagree": 0, "too_close_to_tell": 6}}, "PBE0-D3(BJ) against ωB97M-V": {"on_each_member's_sign": {"agree": 7, "disagree": 0}, "on_each_pair's_order": {"agree": 15, "disagree": 0, "too_close_to_tell": 6}, "mean_difference": 0.09, "mean_absolute_difference_as_percent_of_the_mean_size": 5.8, "mean_absolute_difference_in_changes_between_members_as_percent_of_their_mean_size": 3.8}, "r²SCAN-D4 against ωB97M-V": {"on_each_member's_sign": {"agree": 7, "disagree": 0}, "on_each_pair's_order": {"agree": 15, "disagree": 0, "too_close_to_tell": 6}, "mean_difference": 0.217, "mean_absolute_difference_as_percent_of_the_mean_size": 14.0, "mean_absolute_difference_in_changes_between_members_as_percent_of_their_mean_size": 10.8}, "B2GP-PLYP-D3(BJ) against ωB97M-V": {"on_each_member's_sign": {"agree": 7, "disagree": 0}, "on_each_pair's_order": {"agree": 15, "disagree": 0, "too_close_to_tell": 6}, "mean_difference": 0.0714, "mean_absolute_difference_as_percent_of_the_mean_size": 5.2, "mean_absolute_difference_in_changes_between_members_as_percent_of_their_mean_size": 10.7}, "CCSD(T) against ωB97M-V": {"on_each_member's_sign": {"agree": 7, "disagree": 0}, "on_each_pair's_order": {"agree": 15, "disagree": 0, "too_close_to_tell": 6}, "mean_difference": 0.0971, "mean_absolute_difference_as_percent_of_the_mean_size": 6.3, "mean_absolute_difference_in_changes_between_members_as_percent_of_their_mean_size": 8.4}}}, {"quantity": "the peak of the total cross section for ionisation by electrons, in Å²", "methods_and_checks": ["The binary-encounter-Bethe (BEB) model, on PySCF's Hartree–Fock orbitals with its threshold moved to DFT's ionisation energy, or on G₀W₀'s levels from ωB97X-D3(BJ). Both have core potentials beyond Ne. On 1 measured peak cross section of a transition metal's compound, BEB on Hartree–Fock's levels is off by 0.30 Å² (2.0%), but that is too few to judge."], "members": [{"member": "AuH (X = H)", "BEB on Hartree–Fock's levels": 6.37, "BEB on G₀W₀'s levels": 7.24}, {"member": "AuMe (X = Me)", "BEB on Hartree–Fock's levels": 9.2, "BEB on G₀W₀'s levels": 10.5}, {"member": "AuF (X = F)", "BEB on Hartree–Fock's levels": 6.84, "BEB on G₀W₀'s levels": 7.93}, {"member": "AuCl (X = Cl)", "BEB on Hartree–Fock's levels": 9.38, "BEB on G₀W₀'s levels": 10.3}, {"member": "AuBr (X = Br)", "BEB on Hartree–Fock's levels": 10.3, "BEB on G₀W₀'s levels": 11.1}, {"member": "AuI (X = I)", "BEB on Hartree–Fock's levels": 11.6, "BEB on G₀W₀'s levels": 12.3}, {"member": "Au(OH) (X = OH, hydroxo)", "BEB on Hartree–Fock's levels": 8.09, "BEB on G₀W₀'s levels": 9.12}], "agreement": {"BEB on G₀W₀'s levels against BEB on Hartree–Fock's levels": {"on_each_member's_sign": {"agree": 7, "disagree": 0}, "on_each_pair's_order": {"agree": 20, "disagree": 1}, "mean_difference": 0.959, "mean_absolute_difference_as_percent_of_the_mean_size": 10.9, "mean_absolute_difference_in_changes_between_members_as_percent_of_their_mean_size": 10.6}}}, {"quantity": "the mean static electronic polarisability, in Å³", "methods_and_checks": ["ωB97M-V without its VV10 term, in PySCF, with all electrons in x2c-TZVPPall and diffuse functions. The polarisability is the electronic part alone, from the dipole in small static fields. The check that follows covers only the members that are marked as within it. On 16 measured polarisabilities (of hydrides, halides, three metallocenes and OsO4), ωB97M-V is off by a mean of 0.31 Å³ (3.6%), which passes the limit of 6% that was set beforehand, as do its trends."], "members": [{"member": "AuH (X = H)", "ωB97M-V": 5.33}, {"member": "AuMe (X = Me)", "ωB97M-V": 7.5}, {"member": "AuF (X = F)", "ωB97M-V": 4.26}, {"member": "AuCl (X = Cl)", "ωB97M-V": 6.71}, {"member": "AuBr (X = Br)", "ωB97M-V": 8.0}, {"member": "AuI (X = I)", "ωB97M-V": 10.1}, {"member": "Au(OH) (X = OH, hydroxo)", "ωB97M-V": 5.54}]}]}